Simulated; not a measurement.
{"formula": "FrLi3Cl4", "space_group": "Cmcm", "property": "band gap", "method": {"name": "HSE06, without phonons or spin–orbit coupling, but for the values that name the coupling", "program": "dft"}, "notes": ["The change that spin–orbit coupling makes to the gap is from HSE06 made self-consistent with it.", "Coordinates of k are in the reciprocal axes of the conventional cell.", "The remaining notes are on the crystal's structure and ground state.", "Nearly all the compounds of Fr from which the hull is built are copies of like elements' compounds, so a missing competing phase is likelier than usual."], "structure": {"cell": {"a": 4.686, "b": 30.836, "c": 5.169}, "sites": [["Fr", "4c", 0, 0.1526, 0.25], ["Li", "4c", 0, 0.0319, 0.25], ["Li", "4c", 0, 0.2739, 0.25], ["Li", "4c", 0, 0.4297, 0.25], ["Cl", "4c", 0, 0.3507, 0.25], ["Cl", "4c", 0, 0.5588, 0.25], ["Cl", "4c", 0, 0.7469, 0.25], ["Cl", "4c", 0, 0.955, 0.25]], "relaxed_in": "r²SCAN", "starting_structure": "a guess, made by putting other elements into another crystal's structure, with its cell estimated from like compounds, by learned potentials and a fit to DFT's volumes"}, "values": {"band_gap_eV": 6.54, "gap_type": "indirect, but nearly direct", "valence_top_at": "zone-boundary point k = (0.5, 0.5, 0.5)", "conduction_bottom_at": "Γ", "least_direct_gap_eV": 6.55, "least_direct_gap_at": "Γ", "band_gap_with_spin_orbit_eV": 6.49, "gap_type_with_spin_orbit": "direct, or nearly so", "least_direct_gap_with_spin_orbit_eV": 6.49}, "ground_state": {"method": "r²SCAN", "program": "dft", "energy_above_hull_meV_per_atom": 25, "band_gap_eV": 6.0, "band_gap_with_spin_orbit_eV": 5.95, "magnetic_order": "none"}, "notes_on_the_results": {"on_the_method": {"known_error": "In our tests on 19 halides to which it gave over 6 eV, HSE06 was 2 eV narrower than the measured gap on average."}}, "run_times": {"this_property": ["HSE06 single point with band energies, 2 runs (16 atoms, 20 k-points): 19 s (bands at 1 k-point) and 31 s (bands at 4 k-points) on 16 vCPUs (Intel Xeon).", "HSE06+SOC single point with band energies (16 atoms, 20 k-points, bands at 1 k-point): 8.6 min on 32 vCPUs (Intel Xeon).", "Together these used 4.8 vCPU-hours."]}}